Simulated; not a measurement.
{"step": "CH2C(O)CCHCHC* + O* → CHC(O)CCHCHC* + OH*", "face": "Pt(111)", "about": "Part of a network of reactions for the thermal atomic layer deposition of Pt on itself. The slab was cut from the crystal at rev-vdW-DF2's lattice (a = 3.954 Å), and is 6.8 Å thick, with its lowest 50% of atoms held. In rev-vdW-DF2's tests of this slab with Cl, CO and an adatom, a finer k-mesh than the energies' moved an energy of adsorption by up to 0.02 eV (1.5%), a wider cell (where the site was the same) by 0.03 eV (1.7%), and more held layers by 0.04 eV (2.7%), where the percentages are of those energies' mean size.", "method": "Plane-wave PAW DFT in our DFT code. rev-vdW-DF2 made the structures and vibrations, from starts that learned potentials proposed, and r²SCAN+rVV10, optB88-vdW and RPBE are single points on those structures. optB88-vdW is close kin to rev-vdW-DF2, so their agreement shows little, and RPBE has no dispersion, so it binds large fragments too weakly. A star marks what is adsorbed. Each fragment is alone in its cell on a clean face, where a film that grows is crowded and rough. Energies are electronic, with no zero-point energy unless they say so. The slab is Pt76, with its lowest 38 atoms held, in a cell of 1.29 nm² by 25 Å, with a dipole correction. Its k-mesh is 2×2 shifted for structures and 3×3 shifted for energies, which are extrapolated from a Gaussian smearing of 0.2 eV. Each energy had a search for lower electronic states. rev-vdW-DF2's also tested for a magnet, and the other methods have spin only where it found one. Wavenumbers are with the slab held still, so by the reduced mass the stretch of a bond to one of its atoms is too low, by up to about half where that atom is much the lighter. Reactants and products are each at their lowest found, and apart, from runs that aren't among those timed here. Atoms count as bonded within 1.22 times the sum of their covalent radii plus 0.1 Å, and hollows of different stacking aren't told apart.", "search": "The learned potential PET-MAD began 18 scans and 40 guesses with the bonds half made, and refined the lowest, which it also tried at 24 other places. Another learned potential climbed from 32 copies of the lowest tops. DFT tried 4 of the lowest paths, and a lower one may exist. Moves between sites and conformers are taken to be faster than the step. One calculator jumped between all these structures, which is the likely cause of any warning on its trajectory's energy.", "known_errors": ["Against 15 barriers of small molecules on Ru, Rh, Ir and NiAl, derived from measurements (three are those of functionals that match molecular beams, one of them RPBE), the mean absolute error was 0.41 eV (46% of the mean size) in rev-vdW-DF2, 0.50 (55%) in r²SCAN+rVV10, 0.35 (39%) in optB88-vdW and 0.16 (18%) in RPBE. On average rev-vdW-DF2 put the 7 from the gas 0.56 eV (77%) too low, the 5 splittings on the surface 0.29 eV (31%) too low and the 3 recombinations 0.28 eV (22%) too high. In rev-vdW-DF2, 29 differences between them of over 0.2 eV (0.87 on average) were 58% off, and 86% had the right sign. So rev-vdW-DF2 missed our pass mark (0.2 eV and 25%, with differences under 50% off and 85% right in sign). RPBE met it. Trends between faces are barely tested. No measured case had a halogen, a precursor or a large ligand, or was on Mo or a silicide.", "A random 162 steps were searched again on PET-MAD alone, about three times as hard and from another seed. In rev-vdW-DF2 its top was over 0.1 eV lower (about 14% of a typical barrier) in 24, and that much higher in 11. Only 10 of the lower ones were converged saddles that lead to the products, and those were at most 0.5 eV lower.", "As a test of the program alone, VASP made r²SCAN+rVV10 single points on the same structures for 1099 steps of smaller fragments without spin. Its barriers differed from our DFT code's by a mean 0.004 eV (0.6% of their mean size), and by at most 0.03."], "outcome": "The top is a saddle that was converged on DFT's forces, with a negative curvature along its mode. DFT relaxations from its two sides gave the structures before and after it. Those could stop at 0.05 eV/Å, so either may be a shelf and no true minimum.", "top_above_the_reactants_eV": {"rev-vdW-DF2": 1.25, "r²SCAN+rVV10": 1.52, "optB88-vdW": 1.2, "RPBE": 1.1, "range": "0.42 eV, 33% of their mean size (0.32 eV without RPBE)"}, "reaction_energy_eV": {"rev-vdW-DF2": -0.03, "r²SCAN+rVV10": 0.09, "optB88-vdW": -0.08, "RPBE": -0.2, "range": "0.29 eV, of values near zero (0.17 eV without RPBE)", "signs": "differ"}, "rates": {"about": "By transition-state theory, at kT/h over the highest in free energy of the top and the two sides, with no tunnelling, diffusion or count of equivalent paths. Where two fragments meet, a constant is per site, and is to be multiplied by both coverages. The adsorbate's atoms vibrate harmonically on a rigid slab, with imaginary modes and those under 50 cm⁻¹ raised to that, which understates the entropy of what is loosely bound.", "°C": [200, 300, 400], "forward": {"rev-vdW-DF2_zero_point_change_to_the_top_eV": -0.15, "rev-vdW-DF2_prefactor_over_the_top_at_300_°C_per_s": "6.3e+12", "log10_rate_constant_per_s": {"rev-vdW-DF2": [1.0, 3.1, 4.6], "r²SCAN+rVV10": [-1.9, 0.8, 2.6], "optB88-vdW": [1.6, 3.6, 5.0], "RPBE": [2.6, 4.4, 5.7], "range": [4.5, 3.6, 3.1], "range_without_RPBE": [3.5, 2.8, 2.4]}}, "backward": {"rev-vdW-DF2_zero_point_change_to_the_top_eV": -0.14, "rev-vdW-DF2_prefactor_over_the_top_at_300_°C_per_s": "4.4e+12", "log10_rate_constant_per_s": {"rev-vdW-DF2": [0.5, 2.6, 4.1], "r²SCAN+rVV10": [-1.1, 1.3, 3.0], "optB88-vdW": [0.5, 2.6, 4.1], "RPBE": [0.2, 2.4, 3.9], "range": [1.6, 1.3, 1.1], "range_without_RPBE": [1.6, 1.3, 1.1]}}}, "in_rev-vdW-DF2": {"apart": {"CH2C(O)CCHCHC*": "C to 3 Pt; C to 1 Pt (×3); C to 2 Pt", "O*": "O to 3 Pt", "CHC(O)CCHCHC*": "C to 3 Pt; C to 1 Pt (×2); C to 2 Pt", "OH*": "O to 2 Pt"}, "along_the_path": {"before": {"eV_against_the_top_on_the_structures_mesh": -0.68, "parting_C8–H9_Å": 1.11, "forming_H9–O12_Å": 2.61, "bonded": "C to 3 Pt; C to 1 Pt (×3); O to 3 Pt"}, "top": {"eV_against_the_top_on_the_structures_mesh": 0.0, "parting_C8–H9_Å": 1.35, "forming_H9–O12_Å": 1.25, "bonded": "C to 3 Pt; C to 1 Pt (×3); O to 2 Pt"}, "after": {"eV_against_the_top_on_the_structures_mesh": -1.2, "parting_C8–H9_Å": 2.94, "forming_H9–O12_Å": 0.98, "bonded": "C to 3 Pt; C to 1 Pt (×2); C to 2 Pt; O to 2 Pt"}}, "at_the_top": {"bonds_to_the_slab_Å": {"C1–Pt(s)": [1.96, 1.99, 2.08], "C2–Pt(s)": [2.29], "C6–Pt(s)": [1.98], "C8–Pt(s)": [2.01], "O12–Pt(s)": [2.04, 2.06]}, "own_bonds_Å": {"C1–C2": 1.43, "C2–C4": 1.45, "C4–C6": 1.37, "C6–C7": 1.5, "C7–C8": 1.48, "C8–H9": 1.35, "C7–O11": 1.23, "H9–O12": 1.25}, "bader_charge_e": -0.82, "bader_charges_e": {"C1": -0.23, "C2": -0.02, "C4": 0.02, "C6": -0.1, "C7": 0.95, "C8": -0.24, "O11": -1.03, "O12": -0.76}, "work_function_eV": {"clean": 5.95, "with_it": 5.9}, "d_band_centre_of_the_bonded_atoms_when_clean_eV": -2.18, "largest_move_of_a_slab_atom_Å": 0.24, "wavenumbers_cm-1": "1323i 74 151 155 195 266 317 324 347 384 402 441 457 518 539 582 655 661 716 798 829 882 915 1004 1082 1127 1148 1184 1242 1254 1337 1463 1590 2999 3033 3046", "structure_Å": "C1 0.00 0.00 1.15; C2 -0.50 0.81 2.21; H3 -1.30 0.38 2.82; C4 0.14 1.99 2.76; H5 -0.06 2.22 3.81; C6 0.86 2.93 2.05; C7 1.24 4.20 2.74; C8 0.94 5.48 2.07; H9 -0.41 5.48 1.96; H10 1.26 6.35 2.66; O11 1.70 4.17 3.88; O12 -1.59 5.44 1.55; Pt(s) 1.64 0.11 0.08; Pt(s) -0.71 -1.57 0.15; Pt(s) -1.19 1.34 0.10; Pt(s) 1.20 2.88 0.10; Pt(s) 1.06 5.69 0.07; Pt(s) -1.50 4.04 0.04; Pt(s) -1.74 6.82 0.06"}}, "run_times": ["a search for a fragment's poses with the learned potential PET-MAD (87 atoms): 625 s on 16 vCPUs (Intel Xeon).", "a search for a step's saddles with the learned potential PET-MAD (88 atoms): 1,358 s on 16 vCPUs (Intel Xeon).", "rev-vdW-DF2 search for a saddle and its ends in our DFT code, with the learned potential PET-MAD choosing the steps, 2 runs (88 atoms): 1,017 to 1,384 s each on 16 vCPUs (AMD EPYC, Intel Xeon).", "rev-vdW-DF2 relaxation of a slab in our DFT code (76 atoms): 85 s on 16 vCPUs (Intel Xeon).", "rev-vdW-DF2 single point on a slab in our DFT code, with a search for lower electronic states, 3 runs (76 to 88 atoms): 26 to 516 s each on 16 vCPUs (AMD EPYC).", "r²SCAN+rVV10 single point on a slab in our DFT code, with a search for lower electronic states, 2 runs (76 to 88 atoms): 201 to 231 s each on 16 vCPUs (AMD EPYC).", "optB88-vdW single point on a slab in our DFT code, with a search for lower electronic states, 2 runs (76 to 88 atoms): 98 to 106 s each on 16 vCPUs (AMD EPYC).", "RPBE single point on a slab in our DFT code, with a search for lower electronic states, 2 runs (76 to 88 atoms): 77 to 88 s each on 16 vCPUs (AMD EPYC, Intel Xeon).", "searches for saddles and their ends with a learned potential, and not DFT (88 atoms): 20 s on one shared H100.", "rev-vdW-DF2 force constants of an adsorbate by finite differences in our DFT code, 2 runs (88 atoms): 821 to 1,564 s each on 16 vCPUs (AMD EPYC, Intel Xeon)."]}